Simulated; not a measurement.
{"formula": "NaZnZr2F11", "space_group": "C2/m", "property": "electric field gradients and quadrupole couplings", "method": {"name": "r²SCAN", "program": "dft", "known_error": "In our tests on 74 crystals, 83 quadrupole couplings of various elements lay typically 10% from the measured ones, and within 25% four times in five, though small ones can be far off."}, "notes": ["The gradients are for atoms at rest. Vzz is the tensor's principal value of largest size. A coupling is the size of eQVzz/h, for the isotope's tabulated quadrupole moment Q (Stone, IAEA, INDC(NDS)-0833, 2021). A site's number counts its element's sites in the structure's order.", "The remaining notes are on the crystal's structure and ground state.", "The gap of a halide in r²SCAN is typically 25 to 35% too narrow, by our tests."], "caution": "Some of these results are doubtful; see the notes after them.", "values": {"sites": {"Na": {"Vzz_1e21_V_per_m2": 1.83, "asymmetry": 0.12, "Vzz_axis": "at 89° to its shortest bond (to F)", "isotope": "23Na", "quadrupole_coupling_size_MHz": 4.6, "highest_NQR_line_MHz": 2.3}, "Zn": {"Vzz_1e21_V_per_m2": 1.25, "asymmetry": 0.34, "isotope": "67Zn", "quadrupole_coupling_size_MHz": 3.68, "highest_NQR_line_MHz": 1.08}, "Zr": {"Vzz_1e21_V_per_m2": -5.76, "asymmetry": 0.94, "isotope": "91Zr", "quadrupole_coupling_size_MHz": 24.5, "highest_NQR_line_MHz": 6.55}, "F1": {"Vzz_1e21_V_per_m2": 9.06, "asymmetry": 0.68}, "F2": {"Vzz_1e21_V_per_m2": 5.02, "asymmetry": 0.27}, "F3": {"Vzz_1e21_V_per_m2": 7.44, "asymmetry": 0.11}, "F4": {"Vzz_1e21_V_per_m2": 2.62, "asymmetry": 0.12}, "F5": {"Vzz_1e21_V_per_m2": 8.17, "asymmetry": 0.07}}}, "structure": {"cell": {"a": 9.111, "b": 6.712, "c": 7.77, "beta": 116.36}, "sites": [["Na", "2a", 0, 0, 0], ["Zn", "2c", 0, 0, 0.5], ["Zr", "4i", 0.4935, 0, 0.764], ["F", "2d", 0, 0.5, 0.5], ["F", "4g", 0, 0.3277, 0], ["F", "4i", 0.2456, 0, 0.6506], ["F", "4i", 0.2673, 0, 0.1068], ["F", "8j", 0.0171, 0.2043, 0.3133]], "relaxed_in": "r²SCAN", "starting_structure": "a measured one from the Crystallography Open Database"}, "ground_state": {"method": "r²SCAN", "program": "dft", "energy_above_hull_meV_per_atom": 4, "magnetic_order": "none"}, "notes_on_the_results": {"notes": ["Where the asymmetry is near 1, Vzz's sign and axis say little."]}, "run_times": {"this_property": ["r²SCAN single point with electric field gradients (15 atoms, 192 k-points): 6 s on 16 vCPUs (AMD EPYC)."]}}